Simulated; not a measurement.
{"formula": "Ta3VMoSe10", "space_group": "R3m", "property": "orbital make-up of the electronic states", "method": {"name": "r²SCAN+rVV10, with Löwdin's projections of the states", "program": "our DFT code", "known_error": "In our tests on 61 crystals, our DFT code and VASP agreed within 0.05 eV on a centre and 1 point on a share nine times in ten, but another choice of orbitals often changes a share by 10 to 60% of itself, and typically moves a centre by 0.1 eV, or by 0.3 for an early metal's d and 0.7 for a metal's p."}, "notes": ["Our DFT code projects the states on free atoms' orbitals, made orthogonal by Löwdin's method, and our own script averages over energy, so counts and shares are approximate.", "A shell's centre is the mean energy of the middle 80% of its filled states, over all its element's atoms, and its marks are the means around their 10% and 90% points. Its count includes its share of the bonds, so a formally empty shell has one too.", "Energies are from the Fermi level, and states are counted down to −17 eV. A shell may have gaps between its marks, so its centre is a mean and needn't be a level. Weight in a distant band can pull a mark far out, and the centre too.", "Densities of states are of both spins, and are converged to about 5%, except beside narrow peaks and in dips. Those at the Fermi level are averaged over about 0.1 eV, so beside a steep edge they take in its tail.", "The rest of the states lies in shells that aren't named, such as most elements' outer s, or in no orbital, as between the atoms. Most metals' empty p shells aren't projected on, so their neighbours' counts and shares take in part of that weight.", "These states are calculated without spin–orbit coupling, which would split Se 4p and Ta 5d.", "The remaining notes are on the crystal's structure and ground state.", "Without a U, r²SCAN+rVV10 can turn an insulating sulfide or selenide with moments into a metal, as r²SCAN did GaV₄S₈ in our tests, though most such metals had no gap in HSE06 either.", "r²SCAN+rVV10 can give a metal moments that are too large, or that the real one lacks, and can choose the wrong order."], "caution": "The crystal's structure or ground state is in some doubt; see the notes after the results.", "values": {"filled_shells": {"Ta 5d": {"electrons_per_atom": 3.9, "centre_eV": null, "lower_mark_eV": null, "upper_mark_eV": -0.5}, "V 3d": {"electrons_per_atom": 3.8, "centre_eV": -2.3, "lower_mark_eV": -5.6, "upper_mark_eV": -0.9}, "Mo 4d": {"electrons_per_atom": 5.2, "centre_eV": -2.87, "lower_mark_eV": null, "upper_mark_eV": -0.8}, "Se 4p": {"electrons_per_atom": 4.3, "centre_eV": -3.2, "lower_mark_eV": -5.4, "upper_mark_eV": -1.3}}, "states_at_the_fermi_level_per_eV_per_atom": 0.32, "mean_states_per_eV_per_atom_in_ranges_from_the_fermi_level": {"−1.5 to 0 eV": 0.53, "−0.3 to 0 eV": 0.25, "0 to 0.3 eV": 0.37, "0 to 1.5 eV": 0.31}, "shares_at_the_fermi_level_percent": {"Ta 5d": 64, "Se 4p": 22, "V 3d": 5, "Mo 4d": 2, "the rest": 7}, "states_at_the_fermi_level_per_eV_per_atom_of_its_element": {"Ta 5d": 1.02, "V 3d": 0.26, "Mo 4d": 0.11, "Se 4p": 0.11}}, "structure": {"cell": {"a": 3.407, "c": 96.661}, "sites": [["Ta", "3a", 0, 0, 0], ["Ta", "3a", 0, 0, 0.1984], ["Ta", "3a", 0, 0, 0.5992], ["V", "3a", 0, 0, 0.3995], ["Mo", "3a", 0, 0, 0.7985], ["Se", "3a", 0, 0, 0.05], ["Se", "3a", 0, 0, 0.0823], ["Se", "3a", 0, 0, 0.2485], ["Se", "3a", 0, 0, 0.2832], ["Se", "3a", 0, 0, 0.4484], ["Se", "3a", 0, 0, 0.482], ["Se", "3a", 0, 0, 0.6493], ["Se", "3a", 0, 0, 0.684], ["Se", "3a", 0, 0, 0.8477], ["Se", "3a", 0, 0, 0.8824]], "relaxed_in": "r²SCAN+rVV10", "starting_structure": "a calculated one, made by putting other elements into a structure from the Materials Project or the Crystallography Open Database and relaxing it with the learned potential PET-OMat"}, "ground_state": {"method": "r²SCAN+rVV10", "program": "our DFT code", "energy_above_hull_meV_per_atom": 26, "magnetic_order": "ferromagnetic", "kind_of_order_is_decided_in_this_method": false}, "notes_on_the_results": {"notes": ["Part of Ta 5d lies far down, among the s bands, which pull its lower mark down to −8.8 eV, and can pull its centre too, which comes out at −3.02 eV, so neither is given as a value.", "Part of Mo 4d lies far down, among the s bands, which pull its lower mark down to −7.2 eV, so that isn't given as a value.", "Within 1.5 eV of the Fermi level the density of states, per eV and atom and averaged over about 0.1 eV, is highest (1.02) at the lower end of that range. Within 1.5 eV of the Fermi level it is lowest (0.15) at +1.15 eV.", "The remaining notes are on the crystal's structure and ground state.", "The crystal's relaxation moved far from the starting structure.", "The magnetic order is undecided, since the lowest states are too close to rank with confidence.", "Spin–orbit coupling takes the ground state's density of states at the Fermi level from 0.32 to 0.48 per eV per atom."]}, "run_times": {"this_property": ["Our DFT code, r²SCAN+rVV10 single point with density of states, 2 runs (15 atoms, 1,452-point k-mesh for the density of states, spin-polarised): 14 min (432 k-points) and 22 min (972 k-points) on 16 vCPUs (AMD EPYC)."]}}